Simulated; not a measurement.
{"formula": "C14H10CuI2O5", "space_group": "P-1", "property": "orbital make-up of the electronic states", "method": {"name": "r²SCAN+rVV10, with Löwdin's projections of the states", "program": "our DFT code", "known_error": "In our tests on 61 crystals, our DFT code and VASP agreed within 0.05 eV on a centre and 1 point on a share nine times in ten, but another choice of orbitals often changes a share by 10 to 60% of itself, and typically moves a centre by 0.1 eV, or by 0.3 for an early metal's d and 0.7 for a metal's p."}, "notes": ["Our DFT code projects the states on free atoms' orbitals, made orthogonal by Löwdin's method, and our own script averages over energy, so counts and shares are approximate.", "A shell's centre is the mean energy of the middle 80% of its filled states, over all its element's atoms, and its marks are the means around their 10% and 90% points. Its count includes its share of the bonds, so a formally empty shell has one too.", "What a shell has below the lowest energy that is counted, as in the 2s bands of N, O and F, is left out, so its count can be short.", "Energies are from the valence-band top, and states are counted down to −12 eV. A shell may have gaps between its marks, so its centre is a mean and needn't be a level. Weight in a distant band can pull a mark far out, and the centre too.", "The shares of the highest filled and the lowest empty state are means over any states that are degenerate with them. Those within 0.3 eV can differ, since a flatter band nearby can outweigh that state.", "The rest of the states lies in shells that aren't named, such as most elements' outer s, or in no orbital, as between the atoms. Most metals' empty p shells aren't projected on, so their neighbours' counts and shares take in part of that weight.", "These states are calculated without spin–orbit coupling, which would split I 5p.", "The remaining notes are on the crystal's structure and ground state.", "r²SCAN binds monovalent Cu in oxides too weakly against divalent Cu and the metal, by about 0.1 eV for each Cu atom in our test against measurement. So it makes Cu₂O unstable against CuO and Cu, though the real one is stable. r²SCAN binds monovalent Cu in halides too weakly against divalent Cu and the metal, by 0.3 to 0.5 eV for each Cu atom in our tests against measurement. So it makes the real CuCl, CuBr and CuI unstable, and halides with less Cu too stable.", "Without a U, the gap in r²SCAN+rVV10 of a compound with moments on an open d shell can be several times too narrow.", "With spin–orbit coupling a gap in r²SCAN+rVV10 is usually too narrow, so it needn't be nearer the real one than the gap without.", "r²SCAN+rVV10 can choose the wrong magnetic order, or give one to a crystal that really has none."], "caution": "The crystal's structure or ground state is in some doubt; see the notes after the results.", "values": {"filled_shells": {"Cu 3d": {"electrons_per_atom": 9.2, "centre_eV": -2.11, "lower_mark_eV": -4.6, "upper_mark_eV": -0.5}, "H 1s": {"electrons_per_atom": 0.6, "centre_eV": -5.98, "lower_mark_eV": -9.7, "upper_mark_eV": -3.1}, "C 2p": {"electrons_per_atom": 2.7, "centre_eV": -4.87, "lower_mark_eV": -9.5, "upper_mark_eV": -1.2}, "O 2p": {"electrons_per_atom": 4.8, "centre_eV": -4.3, "lower_mark_eV": -8.1, "upper_mark_eV": -1.3}, "I 5p": {"electrons_per_atom": 4.9, "centre_eV": -1.42, "lower_mark_eV": -4.3, "upper_mark_eV": -0.2}}, "shares_within_0.3_eV_of_the_valence_band_top_percent": {"I 5p": 41, "Cu 3d": 23, "O 2p": 17, "C 2p": 17, "the rest": 2}, "shares_within_0.3_eV_of_the_conduction_band_bottom_percent": {"Cu 3d": 61, "O 2p": 28, "C 2p": 4, "I 5p": 1, "the rest": 5}, "shares_of_the_highest_filled_state_percent": {"I 5p": 58, "C 2p": 33, "O 2p": 6, "Cu 3d": 2, "the rest": 1}, "shares_of_the_lowest_empty_state_percent": {"Cu 3d": 62, "O 2p": 28, "C 2p": 4, "I 5p": 1, "the rest": 5}}, "structure": {"cell": {"a": 7.269, "b": 10.598, "c": 10.816, "alpha": 84.48, "beta": 72.93, "gamma": 78.06}, "sites": [["Cu", "2i", 0.1524, 0.4697, 0.0377], ["H", "2i", 0.0599, 0.4605, 0.5797], ["H", "2i", 0.0911, 0.091, 0.6585], ["H", "2i", 0.207, 0.3822, 0.356], ["H", "2i", 0.2541, 0.7674, 0.5502], ["H", "2i", 0.2979, 0.8463, 0.0219], ["H", "2i", 0.3148, 0.1694, 0.7523], ["H", "2i", 0.4113, 0.0517, 0.9391], ["H", "2i", 0.4268, 0.4806, 0.1559], ["H", "2i", 0.4499, 0.7373, 0.7063], ["H", "2i", 0.4642, 0.626, 0.939], ["C", "2i", 0.0598, 0.9277, 0.7914], ["C", "2i", 0.0678, 0.7285, 0.9457], ["C", "2i", 0.1222, 0.8552, 0.8924], ["C", "2i", 0.1336, 0.0386, 0.7398], ["C", "2i", 0.2069, 0.4407, 0.7726], ["C", "2i", 0.2108, 0.4116, 0.5487], ["C", "2i", 0.2512, 0.9015, 0.9432], ["C", "2i", 0.26, 0.0826, 0.7928], ["C", "2i", 0.2923, 0.3667, 0.4249], ["C", "2i", 0.3163, 0.0153, 0.8963], ["C", "2i", 0.3175, 0.3949, 0.6399], ["C", "2i", 0.4047, 0.7168, 0.5225], ["C", "2i", 0.4851, 0.3005, 0.3897], ["C", "2i", 0.4863, 0.669, 0.3989], ["O", "2i", 0.0247, 0.4814, 0.7925], ["O", "2i", 0.0888, 0.2965, 0.0639], ["O", "2i", 0.188, 0.652, 0.9966], ["O", "2i", 0.2984, 0.4338, 0.8568], ["O", "2i", 0.405, 0.411, 0.1131], ["I", "2i", 0.1416, 0.1183, 0.2948], ["I", "2i", 0.2928, 0.7039, 0.2826]], "relaxed_in": "r²SCAN+rVV10", "starting_structure": "a measured one from the Crystallography Open Database"}, "ground_state": {"method": "r²SCAN+rVV10", "program": "our DFT code", "energy_above_hull_meV_per_atom": 245, "magnetic_order": "antiferromagnetic"}, "notes_on_the_results": {"notes": ["The remaining notes are on the crystal's structure and ground state.", "The ground state's band edges weren't searched for again with spin–orbit coupling, so its gap with that may be too wide."]}, "run_times": {"this_property": ["Our DFT code, r²SCAN+rVV10 single point with density of states (64 atoms, 36 k-points, 288-point k-mesh for the density of states, spin-polarised): 22 min on 16 vCPUs (Intel Xeon)."]}}